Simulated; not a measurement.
{"formula": "PaIrSn", "space_group": "F-43m", "property": "effective masses", "method": {"name": "r²SCAN without spin–orbit coupling or phonons, as the bare bands' conductivity masses, averaged over each edge's carriers at 300 K", "program": "The DFT code and BoltzTraP2 26.3.1", "known_error": "We have no test on f bands, whose masses depend strongly on the functional."}, "notes": ["The distance to the next band is the least at one k-point, among the states within 0.1 eV of the edge.", "In reality an actinide's 5f bands are much changed by spin–orbit coupling and by correlation, which are left out, so the figures for any edge that is made of them are only a rough guide.", "Coordinates of k are in the reciprocal axes of the conventional cell.", "The remaining notes are on the crystal's structure and ground state.", "Few compounds of Pa have been made, so a missing competing phase is likelier than usual.", "The ground state's two gaps alone don't show whether spin–orbit coupling has inverted the bands.", "In an intermetallic compound, boride, carbide or silicide of a transition metal, the gap in r²SCAN can be too wide as well as too narrow.", "With spin–orbit coupling a gap in r²SCAN is usually too narrow, unless the bands are inverted, so it needn't be nearer the real one than the gap without."], "caution": "Some of these results are doubtful; see the notes after them.", "structure": {"cell": {"a": 6.594}, "sites": [["Pa", "4a", 0, 0, 0], ["Ir", "4c", 0.25, 0.25, 0.25], ["Sn", "4b", 0.5, 0.5, 0.5]], "relaxed_in": "r²SCAN", "starting_structure": "a calculated one from the Alexandria database"}, "values": {"electron_mass_mₑ": 1.3, "electron_density_of_states_mass_mₑ": 1.6, "effective_density_of_conduction_states_at_300_K_per_cm3": 5.2e+19, "conduction_bottom_at": "Γ", "distance_to_the_next_conduction_band_eV": 0.42, "hole_mass_mₑ": 0.97, "hole_density_of_states_mass_mₑ": 4.7, "effective_density_of_valence_states_at_300_K_per_cm3": 2.5e+20, "valence_top_at": "W", "distance_to_the_next_valence_band_eV": 0.0}, "ground_state": {"method": "r²SCAN", "program": "dft", "energy_above_hull_meV_per_atom": 0, "magnetic_order": "none"}, "notes_on_the_results": {"notes": ["HSE06 puts the conduction bottom near k = (0.26, 0.26, 0.26), so the electrons' masses may differ from these.", "The gap of these bands, 0.23 eV, is well under HSE06's with spin–orbit coupling, 0.66, so their edges may be other states than the real ones, or have other shapes."]}, "run_times": {"this_property": ["r²SCAN single point with band energies, 6 runs (3 atoms, 7×7×7 k-mesh): from 5 s (bands at 121 k-points) to 16 s (bands at 320 k-points) on 4 vCPUs (AMD EPYC), summing to 61 s.", "BoltzTraP2, band interpolation and Boltzmann transport (3 atoms, 4 bands, 560 irreducible k-points): 30 s on 4 vCPUs (Intel Xeon).", "Together these used 6.1 vCPU-minutes."]}}